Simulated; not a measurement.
{"case": "C in place of Si at the interface of Er₃Si₅(0001) on Si(111)", "method": "The results below are calculated by density functional theory, and not measured. Each follows the name of its functional. The learned potential PET-MAD relaxed 212 starting structures. From its lowest and undistorted sites, r²SCAN in our DFT code (PAW, 500 eV, Gaussian smearing of 0.1 eV) relaxed 18 to 0.02 eV/Å on a shifted 3×2 k-mesh, and gave the listed sites' values on 6×4. The slab has a dipole correction. Its two ends are held, at the distance that PET-MAD's relaxation or else the clean cell gave, unless r²SCAN's stress across it was over 0.3 GPa and so reset that. HSE06, also in our DFT code, ran on the whole cell at r²SCAN's structures. Its value is its difference from r²SCAN on 2×1, added to r²SCAN's. Band edges are the bulk crystal's in the same functional, placed in the cell by the potential at its atoms. For the lower density, only each region's lowest site, and any undistorted rival of a distorted one, were relaxed again by r²SCAN in a wider cell, with spin where they had it and values on 3×3. The meshes leave a change of under about 0.03 eV between the densities unresolved. Er is trivalent, with its 4f shell in the core, and PET-MAD was given Y in its place. A site has spin only where a moment is given. Nothing has spin–orbit coupling.", "check_against_measurements": "This method failed its check against measurements: r²SCAN missed 14 segregation and partition energies at silicides and germanides by 0.46 eV (root mean square), against 0.28 eV for guessing zero, though nearly all of those rest on one study each and about half weren't at equilibrium. Its shifts at the lowest site missed 22 measured changes in the effective barrier, mostly at unknown densities of dopant, by 0.26 eV, against 0.29 eV for guessing no change, and had the right sign for only 11 of the 15 that were 0.1 eV or more. No measurement tested the segregation energy from the semiconductor's interior, which site is lowest, the barriers themselves, or any value in HSE06 or at the lower density.", "numerical_checks": "In 24 cases at contacts, r²SCAN single points in VASP came within 0.08 eV of our DFT code's for one segregation energy each and any shift, and a finer k-mesh moved those by up to 0.04 eV. A longer search found no lower site for that energy but for a form of Se in Si that only a dense sheet can take. A slab thinner by a fifth moved four dopants' energies at one contact by up to 0.07 eV from the semiconductor's interior and 0.13 eV from the metal's.", "limits": "This is one ordered interface at 0 K, with one dopant atom in each cell. It has no steps, dislocations, vacancies, clusters or second phases, which can dominate a real sample, and nothing tests whether so much of the dopant would dissolve.", "interface": "Calculated figures here are r²SCAN's, unless another method is named. Er₃Si₅ (AlB₂ type with ordered vacancies, space group P-62m, with a = 6.52 and c = 4.12 Å before straining) is laid with its (0001) face on Si(111), and its [−1 0 1 0] direction along the semiconductor's [1 0 −1]. The semiconductor has r²SCAN's own lattice, and the contact is strained to fit it, by +2.2% both along that direction and across it. This orientation was picked because it fits a small cell, and needn't be the one in which a real film grows. The Si ends in a plane of 6 Si. The next plane has 6 Er, and the one over it 10 Si. The bonds from the semiconductor to the contact, up to 1.2 times the sum of the covalent radii, are 24 Si–Er of 2.98 to 3.06 Å. The slab has 29 Å of the semiconductor under 14 Å of the contact. The contact's far face is held on the strained crystal's sites, and is bare. Hydrogen closes every bond of the semiconductor's far face. The learned potential PET-MAD searched over where each crystal ends and how the two lie, with single atoms of Er and Si added or removed, and r²SCAN relaxed 4 of its lowest structures. The lowest of those was taken. Short anneals with that potential then found no lower arrangement of the same atoms. Er has its 4f shell in the core, and in that search the learned potential treated it as yttrium. The search may have missed a lower structure, and kept only abrupt ones, so any mixing or further reaction of the two crystals is left out. The structure wasn't compared with a measured one.", "definitions": "The segregation energy is that of the cell with C on the lowest site found at the interface, less that with it on the lowest found in one side's interior, both in place of Si. It is negative where the dopant prefers the interface, which reaches from about 4.5 Å under the boundary to 4.0 Å over it. The boundary is the height at which Si, below, meets Er₃Si₅. The energies in sites count from that lowest site at the interface. Every cell is neutral and has one dopant, so in an interior too the dopants form a sheet. Its carriers can pass to the other side, 1 to 2 nm away, so that reference isn't a bulk crystal's at a set Fermi level. The shift is the doped cell's barrier for electrons less the clean cell's, from the electrostatic potential at the deep atoms of each side, so that it includes any band bending in the first 1 to 2 nm. The barrier for holes changes by as much the other way. A barrier lies between the Fermi level and a band edge of bulk Si, and is negative where the Fermi level is in that band. C was also tried in place of Er or as an interstitial, with DFT only where the potential put that near the lowest. Sites that replace different atoms are compared at the chemical potentials that the crystals Si and Er₃Si₅ set.", "warnings": ["HSE06 had a coarse k-mesh here, on which other contacts' shifts were up to about 0.1 eV off.", "Some of these results are doubtful; see the notes after them."], "dopant_density_in_1e14_per_cm2": 1.3, "segregation_energy_eV": {"from the interior of Si": {"r2SCAN": -0.06, "HSE06": -0.07}, "from the interior of Er₃Si₅": {"r2SCAN": -0.6, "HSE06": -0.79}}, "electron_barrier_shift_eV": {"r2SCAN": 0.03, "HSE06": 0.03}, "lowest_site_at_the_interface": {"relaxed_in": "r2SCAN", "place": "the third atomic layer of Si", "sort": "in place of Si", "height_over_the_boundary_A": -4.3, "neighbours": "4 Si at 2.00 to 2.02 Å", "replaces_atom": 104}, "partition_energy_eV": {"inside Er₃Si₅ less inside Si": {"r2SCAN": 0.54, "HSE06": 0.72}}, "barriers_eV": {"r2SCAN": {"clean": {"for electrons": 0.1, "for holes": 0.68}, "doped": {"for electrons": 0.13, "for holes": 0.65}}, "HSE06": {"clean": {"for electrons": 0.18, "for holes": 0.97}, "doped": {"for electrons": 0.21, "for holes": 0.94}}}, "at_a_lower_density_in_r2SCAN": {"dopant_density_in_1e14_per_cm2": 0.65, "segregation_energy_eV": {"from the interior of Si": -0.07, "from the interior of Er₃Si₅": -0.64}, "electron_barrier_shift_eV": 0.02, "neighbours_at_the_interface": "4 Si at 2.01 Å"}, "over_all_sorts_of_site_in_r2SCAN": {"lowest_sort": {"at the interface": "as an interstitial", "inside Si": "in place of Si", "inside Er₃Si₅": "as an interstitial"}, "segregation_energy_eV": {"from the interior of Si": -0.42, "from the interior of Er₃Si₅": -0.3}, "electron_barrier_shift_eV": -0.08}, "sites": [{"relaxed_in": "r2SCAN", "place": "the interior of Si", "sort": "in place of Si", "height_over_the_boundary_A": -14.5, "neighbours": "4 Si at 2.00 to 2.03 Å", "replaces_atom": 52, "counts_as_the_interface": false, "energy_eV": {"r2SCAN": 0.06, "HSE06": 0.07}}, {"relaxed_in": "r2SCAN", "place": "the sixth atomic layer of Si", "sort": "in place of Si", "height_over_the_boundary_A": -8.2, "neighbours": "4 Si at 2.00 to 2.02 Å", "replaces_atom": 56, "counts_as_the_interface": false, "energy_eV": {"r2SCAN": 0.05}}, {"relaxed_in": "r2SCAN", "place": "the third atomic layer of Si", "sort": "in place of Si", "height_over_the_boundary_A": -4.3, "neighbours": "4 Si at 2.00 to 2.02 Å", "replaces_atom": 104, "counts_as_the_interface": true, "energy_eV": {"r2SCAN": 0.0, "HSE06": 0.0}, "electron_barrier_shift_eV": {"r2SCAN": 0.03, "HSE06": 0.03}}, {"relaxed_in": "r2SCAN", "place": "the first atomic layer of Si", "sort": "in place of Si", "height_over_the_boundary_A": -1.3, "neighbours": "3 Si at 1.96 to 1.98 Å and 3 Er at 3.14 to 3.18 Å", "replaces_atom": 110, "counts_as_the_interface": true, "energy_eV": {"r2SCAN": 0.57}, "electron_barrier_shift_eV": {"r2SCAN": 0.05}}, {"relaxed_in": "r2SCAN", "place": "the interface", "sort": "as an interstitial", "height_over_the_boundary_A": 0.9, "neighbours": "2 Si at 1.84 to 1.90 Å and 3 Er at 2.33 to 2.48 Å", "counts_as_the_interface": true, "energy_eV": {"r2SCAN": -0.37, "HSE06": -0.28}, "electron_barrier_shift_eV": {"r2SCAN": -0.08, "HSE06": -0.07}}, {"relaxed_in": "r2SCAN", "place": "the second atomic layer of Er₃Si₅", "sort": "in place of Si", "height_over_the_boundary_A": 3.1, "neighbours": "2 Si at 1.91 Å and 5 Er at 2.59 to 3.10 Å", "replaces_atom": 130, "moved_off_that_site_A": 0.7, "counts_as_the_interface": true, "energy_eV": {"r2SCAN": 0.56}, "electron_barrier_shift_eV": {"r2SCAN": -0.02}}, {"relaxed_in": "r2SCAN", "place": "the second atomic layer of Er₃Si₅", "sort": "in place of Si", "height_over_the_boundary_A": 3.2, "neighbours": "2 Si at 1.92 Å and 6 Er at 2.61 to 3.11 Å", "replaces_atom": 132, "moved_off_that_site_A": 0.7, "counts_as_the_interface": true, "energy_eV": {"r2SCAN": 0.57}, "electron_barrier_shift_eV": {"r2SCAN": -0.03}}, {"relaxed_in": "r2SCAN", "place": "the interior of Er₃Si₅", "sort": "in place of Si", "height_over_the_boundary_A": 7.0, "neighbours": "3 Si at 2.04 to 2.08 Å and 6 Er at 2.88 to 2.99 Å", "replaces_atom": 152, "counts_as_the_interface": false, "energy_eV": {"r2SCAN": 0.95}}, {"relaxed_in": "r2SCAN", "place": "the interior of Er₃Si₅", "sort": "in place of Si", "height_over_the_boundary_A": 7.2, "neighbours": "2 Si at 1.90 Å and 4 Er at 2.59 to 3.05 Å", "replaces_atom": 151, "moved_off_that_site_A": 0.7, "counts_as_the_interface": false, "energy_eV": {"r2SCAN": 0.6, "HSE06": 0.79}}, {"relaxed_in": "r2SCAN", "place": "the interior of Er₃Si₅", "sort": "as an interstitial", "height_over_the_boundary_A": 9.1, "neighbours": "2 Si at 1.83 to 1.85 Å and 3 Er at 2.29 to 2.63 Å", "counts_as_the_interface": false, "energy_eV": {"r2SCAN": -0.06}}], "change_in_an_electrons_potential_energy": {"about": "In r²SCAN, with the dopant on that lowest site: the median over the other atoms in slices of 4 Å, against the deep atoms of Si.", "height_over_the_boundary_A": [-30, -27, -23, -18, -14, -10, -6, -1, 2, 6, 10, 14], "eV": [0.0, 0.0, 0.0, 0.0, 0.01, 0.01, -0.05, 0.0, -0.03, -0.03, -0.03, -0.03]}, "structures": {"about": "Cartesian positions in Å, both relaxed in r²SCAN. The doped one has the lowest site at the interface, and began from PET-MAD's relaxed structure. Atoms count from 1.", "cell": [[0.0, 6.6678, 0.0], [-11.5489, 0.0, 0.0], [0.0, 0.0, 59.832]], "boundary_z": 38.17, "held_atoms": [1, 2, 8, 9, 15, 16, 22, 23, 29, 30, 36, 37, 43, 44, 45, 46, 47, 48, 162, 163, 164, 165, 166, 167, 168, 169, 183, 184, 185, 186, 187, 188, 189, 190], "clean": ["Si -1.924 3.334 7.995", "Si 0.001 4.446 8.755", "Si 0.000 4.446 11.109", "Si -9.624 5.557 11.896", "Si -9.624 5.557 14.252", "Si -7.699 0.000 15.038", "Si -7.699 0.000 17.395", "Si -3.849 0.000 7.995", "Si -1.924 1.112 8.755", "Si -1.924 1.112 11.109", "Si 0.000 2.223 11.896", "Si 0.000 2.223 14.252", "Si -9.624 3.334 15.038", "Si -9.624 3.333 17.395", "Si -9.623 3.334 7.995", "Si -7.699 4.446 8.755", "Si -7.699 4.446 11.109", "Si -5.774 5.557 11.896", "Si -5.774 5.557 14.252", "Si -3.849 0.000 15.038", "Si -3.849 0.000 17.395", "Si 0.001 0.000 7.995", "Si -9.623 1.112 8.755", "Si -9.624 1.112 11.109", "Si -7.699 2.223 11.896", "Si -7.699 2.223 14.252", "Si -5.774 3.334 15.038", "Si -5.774 3.333 17.395", "Si -5.774 3.334 7.995", "Si -3.849 4.446 8.755", "Si -3.849 4.446 11.109", "Si -1.924 5.557 11.896", "Si -1.924 5.557 14.252", "Si 0.000 0.000 15.038", "Si 0.000 0.000 17.395", "Si -7.699 0.000 7.995", "Si -5.774 1.112 8.755", "Si -5.774 1.112 11.109", "Si -3.849 2.223 11.896", "Si -3.849 2.223 14.252", "Si -1.925 3.334 15.038", "Si -1.925 3.333 17.395", "H -1.925 3.335 6.500", "H -3.849 0.000 6.500", "H -9.623 3.334 6.500", "H 0.000 0.001 6.500", "H -5.774 3.334 6.500", "H -7.699 0.000 6.500", "Si -5.774 1.110 18.181", "Si -5.774 1.111 20.538", "Si -3.850 2.221 21.324", "Si -3.850 2.221 23.681", "Si -1.925 3.332 24.467", "Si -1.925 3.333 26.825", "Si 0.000 4.443 27.610", "Si 0.000 4.443 29.968", "Si -9.625 5.554 30.754", "Si -7.699 4.444 18.181", "Si -7.699 4.444 20.538", "Si -5.774 5.555 21.324", "Si -5.775 5.555 23.681", "Si -3.850 -0.002 24.467", "Si -3.850 -0.002 26.825", "Si -1.925 1.110 27.611", "Si -1.925 1.110 29.968", "Si 0.000 2.220 30.754", "Si -1.925 1.111 18.181", "Si -1.925 1.111 20.538", "Si 0.000 2.221 21.324", "Si 0.000 2.221 23.682", "Si -9.624 3.332 24.467", "Si -9.624 3.332 26.825", "Si -7.700 4.444 27.610", "Si -7.700 4.444 29.968", "Si -5.775 5.554 30.754", "Si -3.850 4.444 18.181", "Si -3.850 4.444 20.538", "Si -1.925 5.555 21.324", "Si -1.925 5.555 23.681", "Si 0.000 -0.002 24.467", "Si 0.000 -0.002 26.825", "Si -9.624 1.109 27.611", "Si -9.624 1.109 29.968", "Si -7.700 2.221 30.752", "Si -9.624 1.110 18.181", "Si -9.624 1.111 20.538", "Si -7.699 2.221 21.324", "Si -7.699 2.221 23.681", "Si -5.775 3.332 24.467", "Si -5.775 3.332 26.825", "Si -3.850 4.443 27.610", "Si -3.850 4.443 29.968", "Si -1.925 5.554 30.752", "Si 0.000 4.444 18.181", "Si 0.000 4.444 20.538", "Si -9.624 5.555 21.324", "Si -9.624 5.555 23.682", "Si -7.699 -0.001 24.467", "Si -7.699 -0.001 26.825", "Si -5.775 1.109 27.611", "Si -5.775 1.109 29.968", "Si -3.850 2.220 30.754", "Si -9.625 5.554 33.113", "Si -7.700 -0.002 33.888", "Si -7.700 0.003 36.228", "Si -5.781 1.114 37.136", "Si 0.000 2.220 33.113", "Si -9.624 3.330 33.888", "Si -9.623 3.334 36.231", "Si -7.700 4.441 37.131", "Si -5.775 5.554 33.113", "Si -3.849 6.664 33.888", "Si -3.849 6.668 36.231", "Si -1.926 1.107 37.131", "Si -7.700 2.220 33.110", "Si -5.776 3.330 33.888", "Si -5.777 3.334 36.231", "Si -3.844 4.448 37.136", "Si -1.925 5.554 33.110", "Si -0.002 6.664 33.888", "Si -0.002 6.668 36.231", "Si -9.619 1.114 37.136", "Si -3.850 2.220 33.113", "Si -1.925 3.332 33.888", "Si -1.926 3.336 36.228", "Si -0.007 4.448 37.136", "Er -11.511 0.023 39.209", "Er -3.890 0.024 39.209", "Er -1.926 3.289 39.208", "Si -9.347 1.273 41.216", "Si -6.054 1.273 41.216", "Si -1.926 0.789 41.214", "Si -3.851 2.220 41.129", "Si -0.001 2.220 41.129", "Er -11.434 0.065 43.206", "Er -3.966 0.065 43.206", "Er -1.926 3.200 43.209", "Er -5.736 3.358 39.209", "Er -9.664 3.357 39.209", "Er -7.700 6.623 39.208", "Si -3.572 4.607 41.216", "Si -0.280 4.607 41.216", "Si -7.700 4.123 41.214", "Si -9.625 5.554 41.129", "Si -5.775 5.554 41.129", "Er -5.660 3.399 43.206", "Er -9.741 3.399 43.206", "Er -7.700 6.534 43.209", "Si -9.352 1.268 45.236", "Si -6.048 1.268 45.236", "Si -1.926 0.802 45.242", "Si -3.853 2.220 45.224", "Si 0.001 2.220 45.224", "Er -11.441 0.059 47.251", "Er -3.960 0.059 47.251", "Er -1.926 3.209 47.247", "Si -9.345 1.273 49.281", "Si -6.056 1.273 49.281", "Si -1.926 0.784 49.284", "Si -3.853 2.217 49.299", "Si 0.000 2.217 49.299", "Er -11.448 0.056 51.309", "Er -3.954 0.056 51.309", "Er -1.926 3.212 51.309", "Si -9.344 1.270 53.332", "Si -6.057 1.270 53.332", "Si -1.926 0.783 53.332", "Si -3.851 2.219 53.332", "Si -0.002 2.219 53.332", "Si -3.578 4.602 45.236", "Si -0.274 4.602 45.236", "Si -7.701 4.136 45.242", "Si -9.627 5.554 45.224", "Si -5.773 5.553 45.224", "Er -5.667 3.393 47.251", "Er -9.734 3.393 47.251", "Er -7.701 6.543 47.247", "Si -3.571 4.607 49.281", "Si -0.282 4.607 49.281", "Si -7.701 4.118 49.284", "Si -9.627 5.551 49.299", "Si -5.774 5.551 49.299", "Er -5.673 3.390 51.309", "Er -9.728 3.390 51.309", "Er -7.701 6.546 51.309", "Si -3.570 4.604 53.332", "Si -0.283 4.604 53.332", "Si -7.701 4.117 53.332", "Si -9.626 5.553 53.332", "Si -5.776 5.553 53.332"], "doped": ["Si -1.924 3.334 8.122", "Si 0.001 4.446 8.882", "Si 0.001 4.446 11.237", "Si -9.623 5.557 12.024", "Si -9.624 5.557 14.381", "Si -7.699 0.000 15.169", "Si -7.699 0.001 17.527", "Si -3.849 0.000 8.122", "Si -1.924 1.112 8.882", "Si -1.924 1.112 11.237", "Si 0.001 2.223 12.024", "Si 0.000 2.223 14.380", "Si -9.624 3.334 15.166", "Si -9.624 3.334 17.524", "Si -9.623 3.334 8.122", "Si -7.699 4.446 8.882", "Si -7.699 4.446 11.237", "Si -5.774 5.557 12.024", "Si -5.774 5.557 14.381", "Si -3.850 0.000 15.167", "Si -3.850 0.001 17.525", "Si 0.001 0.000 8.122", "Si -9.623 1.112 8.882", "Si -9.624 1.112 11.237", "Si -7.699 2.223 12.024", "Si -7.699 2.223 14.381", "Si -5.774 3.334 15.166", "Si -5.775 3.334 17.524", "Si -5.774 3.334 8.122", "Si -3.849 4.446 8.882", "Si -3.849 4.446 11.237", "Si -1.924 5.557 12.024", "Si -1.925 5.557 14.381", "Si 0.000 0.000 15.167", "Si 0.000 0.001 17.525", "Si -7.699 0.000 8.122", "Si -5.774 1.112 8.882", "Si -5.774 1.112 11.237", "Si -3.849 2.223 12.024", "Si -3.850 2.223 14.380", "Si -1.925 3.334 15.166", "Si -1.925 3.334 17.523", "H -1.924 3.335 6.627", "H -3.849 0.000 6.627", "H -9.623 3.334 6.627", "H 0.000 0.001 6.627", "H -5.774 3.334 6.627", "H -7.699 0.000 6.627", "Si -5.774 1.112 18.312", "Si -5.773 1.113 20.671", "Si -3.847 2.224 21.459", "Si -3.846 2.226 23.818", "Si -1.925 3.343 24.617", "Si -1.926 3.352 26.984", "Si 0.016 4.457 27.763", "Si 0.029 4.463 30.131", "Si -9.571 5.577 30.923", "Si -7.699 4.444 18.311", "Si -7.700 4.443 20.668", "Si -5.774 5.556 21.451", "Si -5.774 5.555 23.807", "Si -3.849 -0.001 24.593", "Si -3.850 0.001 26.948", "Si -1.925 1.117 27.730", "Si -1.926 1.122 30.081", "Si 0.012 2.222 30.854", "Si -1.925 1.112 18.311", "Si -1.925 1.112 20.669", "Si -0.003 2.224 21.459", "Si -0.005 2.226 23.818", "Si -9.625 3.334 24.596", "Si -9.625 3.332 26.952", "Si -7.700 4.421 27.754", "Si -7.700 4.407 30.120", "Si -5.829 5.577 30.924", "Si -3.850 4.445 18.309", "Si -3.850 4.445 20.666", "Si -1.925 5.555 21.451", "Si -1.925 5.557 23.808", "Si -0.001 -0.001 24.593", "Si -0.001 0.001 26.948", "Si -9.622 1.106 27.721", "Si -9.616 1.102 30.070", "Si -7.700 2.162 30.920", "Si -9.625 1.112 18.312", "Si -9.626 1.113 20.671", "Si -7.700 2.221 21.458", "Si -7.700 2.219 23.817", "Si -5.774 3.334 24.596", "Si -5.775 3.332 26.952", "Si -3.867 4.457 27.763", "Si -3.880 4.463 30.131", "Si -1.926 5.564 30.860", "Si 0.000 4.445 18.309", "Si -0.001 4.445 20.666", "Si -9.625 5.556 21.451", "Si -9.626 5.555 23.806", "Si -7.700 -0.009 24.597", "Si -7.700 -0.019 26.955", "Si -5.778 1.106 27.721", "Si -5.785 1.102 30.070", "Si -3.864 2.222 30.854", "Si -9.331 5.666 33.292", "C -7.701 -0.019 33.935", "Si -7.701 -0.009 35.932", "Si -5.865 1.065 37.075", "Si 0.041 2.267 33.199", "Si -9.514 3.320 33.947", "Si -9.620 3.322 36.264", "Si -7.701 4.523 37.061", "Si -6.072 5.667 33.292", "Si -3.954 6.679 33.954", "Si -3.853 6.674 36.276", "Si -1.926 1.111 37.167", "Si -7.701 1.891 33.293", "Si -5.886 3.320 33.948", "Si -5.782 3.322 36.265", "Si -3.847 4.444 37.160", "Si -1.927 5.594 33.200", "Si 0.100 6.679 33.954", "Si 0.001 6.674 36.275", "Si -9.536 1.064 37.074", "Si -3.893 2.267 33.199", "Si -1.926 3.350 33.940", "Si -1.926 3.338 36.267", "Si -0.006 4.444 37.160", "Er -11.490 0.023 39.210", "Er -3.912 0.023 39.210", "Er -1.927 3.296 39.216", "Si -9.350 1.269 41.203", "Si -6.052 1.269 41.203", "Si -1.927 0.789 41.206", "Si -3.851 2.225 41.123", "Si -0.003 2.225 41.123", "Er -11.430 0.069 43.199", "Er -3.972 0.069 43.199", "Er -1.927 3.203 43.203", "Er -5.744 3.362 39.195", "Er -9.659 3.362 39.195", "Er -7.701 6.610 39.216", "Si -3.574 4.613 41.218", "Si -0.280 4.613 41.217", "Si -7.701 4.108 41.207", "Si -9.622 5.547 41.130", "Si -5.780 5.547 41.130", "Er -5.665 3.397 43.199", "Er -9.737 3.397 43.199", "Er -7.701 6.532 43.201", "Si -9.352 1.268 45.231", "Si -6.050 1.268 45.231", "Si -1.927 0.806 45.236", "Si -3.854 2.223 45.219", "Si 0.001 2.223 45.219", "Er -11.442 0.060 47.248", "Er -3.960 0.060 47.248", "Er -1.927 3.210 47.244", "Si -9.344 1.274 49.279", "Si -6.057 1.274 49.279", "Si -1.926 0.781 49.282", "Si -3.852 2.217 49.297", "Si 0.000 2.217 49.297", "Er -11.448 0.056 51.309", "Er -3.954 0.056 51.309", "Er -1.926 3.212 51.309", "Si -9.344 1.270 53.332", "Si -6.057 1.270 53.332", "Si -1.926 0.783 53.332", "Si -3.851 2.219 53.332", "Si -0.001 2.219 53.332", "Si -3.578 4.605 45.232", "Si -0.276 4.605 45.232", "Si -7.701 4.132 45.238", "Si -9.628 5.552 45.221", "Si -5.775 5.552 45.221", "Er -5.668 3.394 47.248", "Er -9.734 3.394 47.248", "Er -7.701 6.543 47.244", "Si -3.570 4.608 49.280", "Si -0.283 4.608 49.280", "Si -7.701 4.117 49.283", "Si -9.627 5.551 49.298", "Si -5.775 5.551 49.298", "Er -5.673 3.390 51.309", "Er -9.728 3.390 51.309", "Er -7.701 6.546 51.309", "Si -3.570 4.604 53.332", "Si -0.283 4.604 53.332", "Si -7.701 4.117 53.332", "Si -9.626 5.553 53.332", "Si -5.776 5.553 53.332"]}, "notes_on_the_results": {"warnings": ["At the interface r²SCAN puts C 0.37 eV lower as an interstitial, so the main values aren't those of its lowest site.", "On some of the other sites r²SCAN's Fermi level reaches a band edge, which limits their shifts.", "Inside Er₃Si₅, r²SCAN puts C 0.66 eV lower as an interstitial, so the main value from there isn't counted from its lowest site."]}, "run_times": ["r²SCAN relaxation in our DFT code, 20 runs (190 to 191 atoms): 146 to 477 s each on 16 vCPUs (AMD EPYC, Intel Xeon).", "search of the dopant's sites with the learned potential PET-MAD (190 atoms): 824 s on 16 vCPUs (AMD EPYC).", "r²SCAN single point in our DFT code, 20 runs (2 to 191 atoms): 3 to 574 s each on 16 vCPUs (AMD EPYC, Intel Xeon).", "HSE06 single point in our DFT code, 5 runs (190 to 191 atoms): 906 to 3,137 s each on 60 vCPUs (AMD EPYC, Intel Xeon).", "HSE06 single point in our DFT code (2 atoms): 7 s on 16 vCPUs (AMD EPYC).", "r²SCAN relaxation in our DFT code, 5 runs (380 atoms): 368 to 501 s each on 32 vCPUs (AMD EPYC).", "r²SCAN single point in our DFT code, 5 runs (380 atoms): 301 to 491 s each on 32 vCPUs (AMD EPYC).", "r²SCAN band edges of a bulk crystal in our DFT code, 2 runs (2 atoms): 5 s each on 16 vCPUs (AMD EPYC).", "HSE06 band edges of a bulk crystal in our DFT code (2 atoms): 7 s on 16 vCPUs (AMD EPYC)."]}